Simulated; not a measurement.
{"formula": "EuRh3C", "space_group": "Pm-3m", "property": "Bader charges", "method": {"name": "r²SCAN, with Bader's analysis of the density", "program": "our DFT code", "known_error": "In our tests on over 100 crystals, our DFT code's and VASP's mean charges of an element differed by 0.01 e in the median, and by about 0.3 e at most, in perchlorates, where our DFT code's match a calculation with all the electrons."}, "notes": ["A Bader charge is not an oxidation state: in a salt it's usually smaller, and in an alloy it also counts how the atoms share the space.", "Our own script averages the atoms' charges, and gives any maximum of the density on a bond between two like atoms of a non-metal or metalloid to those atoms.", "Electrons between the atoms, as in an electride, count as an atom's unless the density has a maximum there.", "The remaining notes are on the crystal's structure and ground state.", "r²SCAN puts Eu's filled 4f levels too high, which narrows the gap of a compound of divalent Eu or closes it, and its volume can be 5% too small. It also binds trivalent Eu too weakly, by about 0.6 eV for each Eu atom beyond its usual error, in our test against measurement.", "r²SCAN can choose the wrong magnetic order in a metal."], "structure": {"cell": {"a": 4.184}, "sites": [["Eu", "1a", 0, 0, 0], ["Rh", "3c", 0, 0.5, 0.5], ["C", "1b", 0.5, 0.5, 0.5]], "relaxed_in": "r²SCAN", "starting_structure": "a calculated one from the Materials Project"}, "values": {"mean_charges_e": {"Eu": 1.37, "Rh": -0.19, "C": -0.81}, "mean_basin_volumes_Å3": {"Eu": 15.6, "Rh": 16.5, "C": 8.0}}, "ground_state": {"method": "r²SCAN", "program": "our DFT code", "energy_above_hull_meV_per_atom": 24, "magnetic_order": "antiferromagnetic"}, "run_times": {"this_property": ["Our DFT code, r²SCAN single point with Bader charges (10 atoms, 686 k-points, spin-polarised): 28 s on 16 vCPUs (Intel Xeon)."]}}